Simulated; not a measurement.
{"formula": "Cs2LiAgF6", "space_group": "P-3m1", "property": "magnetic ground state among collinear orders", "method": {"name": "r²SCAN", "program": "dft", "known_error": "On insulators without a U in our tests, it told rightly whether a magnet has a net moment or is an antiferromagnet in 124 of 135, missed measured ordered moments by 0.4 μB on average, and gave an order to 9 of 22 that really have none. Its competing phases and elements may have used any of our builds. Put on one zero, their energies agreed within 0.13 meV per atom in nine of ten, but about one magnetic run in fifty ended in another state."}, "notes": ["The moments are spins alone, and a site's is that within a sphere whose radius is about 0.4 of its atom's shortest bond."], "caution": "Some of these results are doubtful; see the notes after them.", "structure": {"cell": {"a": 6.258, "c": 5.26}, "sites": [["Cs", "2d", "1/3", "2/3", 0.2281], ["Li", "1a", 0, 0, 0], ["Ag", "1b", 0, 0, 0.5], ["F", "6i", 0.1465, 0.8535, 0.7548]], "relaxed_in": "r²SCAN", "starting_structure": "a calculated one, made by putting other elements into a structure from the Materials Project or the Crystallography Open Database and relaxing it with the learned potential PET-OMat"}, "values": {"magnetic_order": "ferromagnetic", "kind_of_order_is_decided_in_this_method": false, "net_moment_μB_per_formula_unit": 2.0, "magnetisation_T": 0.13, "site_moments_μB": {"Ag": 0.92, "F": 0.17}, "list_of_orders": [{"order": "spins opposed in none of the Ag–Ag pairs at 5.26 Å and 2/3 at 6.26 Å", "energy_meV_per_magnetic_atom": -0.1}, {"order": "parallel spins", "energy_meV_per_magnetic_atom": 0}, {"order": "spins opposed in all of the Ag–Ag pairs at 5.26 Å and 2/3 at 6.26 Å", "energy_meV_per_magnetic_atom": 0.3}, {"order": "spins opposed in all of the Ag–Ag pairs at 5.26 Å and none at 6.26 Å", "energy_meV_per_magnetic_atom": 0.5}]}, "ground_state": {"method": "r²SCAN", "program": "dft", "energy_above_hull_meV_per_atom": 19}, "notes_on_the_results": {"notes": ["By their coarse meshes of k-points, the list's energies can be several meV off.", "The lowest orders that were compared lie within 1 meV per magnetic atom of each other, so in this method the crystal would order only below about 10 K, if at all, unless other pairs of spins couple more strongly.", "The magnetic order is undecided, since the lowest states are too close to rank with confidence. One of them has opposed spins and no net moment, and the values are for another.", "No state is clearly lower than this one, of those found from five collinear starts. The list's distances and energies, per Ag, are from rougher runs with fewer k-points, on the structure relaxed from parallel spins. With the full k-points, and relaxed only where that promised a gain, the best other state lies 0.1 meV per Ag lower. That is so slight that parallel spins are shown by convention. The list leaves out the state without moments, which lies at +737.", "Without a U, the gap in r²SCAN of a compound with moments on an open d shell can be several times too narrow."]}}